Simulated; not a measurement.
{"formula": "NdP", "space_group": "Fm-3m", "property": "band gap", "method": {"name": "HSE06, without phonons or spin–orbit coupling", "program": "our DFT code", "known_error": "In our tests HSE06 closed several narrow gaps, of up to 0.3 eV, and an optical one of 0.75 eV. A zero can also be false where the real crystal has a lower symmetry."}, "notes": ["The remaining notes are on the crystal's structure and ground state.", "Nd is calculated as trivalent, with its 4f electrons held in the core, so their moment and levels are left out. Its PAW file is pslibrary's, regenerated with an added f projector that was set by agreement with VASP."], "structure": {"cell": {"a": 5.907}, "sites": [["Nd", "4a", 0, 0, 0], ["P", "4b", 0.5, 0.5, 0.5]], "relaxed_in": "r²SCAN", "starting_structure": "a measured one from the Crystallography Open Database"}, "values": {"band_gap_eV": 0.0}, "ground_state": {"method": "r²SCAN", "program": "our DFT code", "energy_above_hull_meV_per_atom": 0, "band_gap_eV": 0.0, "magnetic_order_without_4f_moments": "none"}, "notes_on_the_results": {"notes": ["The valence and conduction bands overlap, by at least 0.46 eV."]}, "run_times": {"this_property": ["Our DFT code, HSE06 single point with band energies (2 atoms, 7×7×7 k-mesh, bands at 1 k-point): 7 s on 16 vCPUs (AMD EPYC)."]}}